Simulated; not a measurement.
{"formula": "La4Ag2In5", "space_group": "P2/m", "property": "electric field gradients and quadrupole couplings", "method": {"name": "r²SCAN", "program": "dft", "known_error": "In our tests on 74 crystals, none a known magnet or with a U, 83 quadrupole couplings lay typically 10% from the measured ones, but small ones can be far off, and in four salts with nearly degenerate d orbitals Fe's Mössbauer splittings were mostly 1.6 to 3 times too large."}, "notes": ["The gradients are for atoms at rest. Vzz is the tensor's principal value of largest size. A coupling is the size of eQVzz/h, for the isotope's tabulated quadrupole moment Q (Stone, IAEA, INDC(NDS)-0833, 2021). A site's number counts its element's sites in the structure's order.", "Spin–orbit coupling is left out, which can move the gradients at and beside In. In our tests it moved some heavy elements' by next to nothing, and Bi's in Bi₂Se₃ by over half.", "The gradients are those of the magnetic state, whose order, uneven filling of the orbitals or slight distortion can give a site a gradient or an asymmetry that the structure's symmetry forbids. Where it makes a site's atoms differ, the largest is given. An NQR line leaves out the hyperfine field of that order, which would split it."], "caution": "Some of these results are doubtful; see the notes after them.", "structure": {"cell": {"a": 8.036, "b": 3.692, "c": 10.418, "beta": 94.41}, "sites": [["La", "2m", 0.2314, 0, 0.5548], ["La", "2m", 0.3347, 0, 0.1201], ["Ag", "2n", 0.4413, 0.5, 0.367], ["In", "1b", 0, 0.5, 0], ["In", "2n", 0.0606, 0.5, 0.2952], ["In", "2n", 0.3026, 0.5, 0.8352]], "relaxed_in": "r²SCAN", "starting_structure": "a guess, made by putting other elements into a known structure and scaling its cell"}, "values": {"sites": {"La1": {"Vzz_1e21_V_per_m2": 6.31, "asymmetry": 0.41, "isotope": "139La", "quadrupole_coupling_size_MHz": 31.4, "highest_NQR_line_MHz": 6.62}, "La2": {"Vzz_1e21_V_per_m2": 5.24, "asymmetry": 0.74, "isotope": "139La", "quadrupole_coupling_size_MHz": 26.1, "highest_NQR_line_MHz": 5.27}, "Ag": {"Vzz_1e21_V_per_m2": 9.87, "asymmetry": 0.23}, "In1": {"Vzz_1e21_V_per_m2": -14.8, "asymmetry": 0.27, "Vzz_axis": "at 55° to its shortest bond (to In)", "isotope": "115In", "quadrupole_coupling_size_MHz": 276, "highest_NQR_line_MHz": 45.7}, "In2": {"Vzz_1e21_V_per_m2": -10.2, "asymmetry": 0.53, "Vzz_axis": "at 66° to its shortest bond (to In)", "isotope": "115In", "quadrupole_coupling_size_MHz": 190, "highest_NQR_line_MHz": 31.0}, "In3": {"Vzz_1e21_V_per_m2": -11.6, "asymmetry": 0.4, "Vzz_axis": "at 58° to its shortest bond (to Ag)", "isotope": "115In", "quadrupole_coupling_size_MHz": 216, "highest_NQR_line_MHz": 35.5}}}, "ground_state": {"method": "r²SCAN", "program": "dft", "energy_above_hull_meV_per_atom": 114, "magnetic_order": "ferromagnetic", "kind_of_order_is_decided_in_this_method": false}, "notes_on_the_results": {"notes": ["By Löwdin's projections, In1's p orbital along the axis of Vzz holds 0.80 electrons, and the two across it 0.62 each on average; In2's p orbital along the axis of Vzz holds 0.82 electrons, and the two across it 0.67 each on average; In3's p orbital along the axis of Vzz holds 0.82 electrons, and the two across it 0.67 each on average. These counts move charge from anions to cations, so they compare only between sites with like neighbours, and to about 0.03 electron. In our tests an imbalance of under 0.2 electron followed the gradient poorly.", "At La1, La2 and Ag, a coarser mesh of k-points may change the gradient by up to a quarter, or by 0.04 × 10²¹ V/m² where it is small.", "The remaining notes are on the crystal's structure and ground state.", "The crystal's relaxation moved far from the starting structure.", "The magnetic order is undecided, since the lowest states are too close to rank with confidence. DFT often gives a metal weak moments that the real one lacks, so this one's may not be real."]}, "run_times": {"this_property": ["r²SCAN single point with electric field gradients, 2 runs (11 atoms, spin-polarised): 74 s (280 k-points) and 1.9 min (630 k-points) on 16 vCPUs (AMD EPYC).", "r²SCAN single point (11 atoms, 280 k-points, spin-polarised): 68 s on 16 vCPUs (AMD EPYC).", "Together these used 68 vCPU-minutes."]}}